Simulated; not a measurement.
{"conductor": "NiAl (CsCl type)", "boundary": "Σ3 (111)[1-10] symmetric tilt boundary", "disorientation_deg": 60.0, "guest": "Si in place of Ni", "series": ["The resistance that guests add to the Σ3 (111)[1-10] symmetric tilt boundary of NiAl (CsCl type)", "The resistance that Si adds to conductors' grain boundaries"], "method": "Landauer transmission at zero bias between two semi-infinite perfect crystals, from plane-wave PAW DFT in our DFT code, in r²SCAN, PBEsol and LAK (the meta-GGA of Lebeda, Aschebrock and Kümmel), all on one structure. The junction's potential comes from a slab of 61 atoms, with about 15 Å or more of each crystal, k-points that span 38 Å or more, a Gaussian smearing of 0.1 eV and no search for lower electronic states. Each crystal's potential comes from a bulk run of its own. The plane waves fade out smoothly around 480 eV in r²SCAN, 360 eV in PBEsol and 570 eV in LAK. The conductance per area, G, is averaged over the electrons' energies at 300 K, with the atoms at rest, and is summed over 893 inequivalent k-points in r²SCAN, which the program refined. With G₁ and G₂ the perfect crystals' ballistic conductances, the specific resistance is 1/G − (1/G₁ + 1/G₂)/2, a formula that takes the arriving electrons' directions to be randomised. 1 fΩ m² is 10⁻¹⁵ Ω m². Those sizes and methods are of the cell with 7.04 guests per nm². The clean boundary has the same cutoffs, in its own repeat.", "structure_found_by": "The clean boundary is flat, ordered and at 0 K. 665 trials on interatomic potentials, ranked by the learned potential PET-MAD, proposed its forms, at the crystal's own composition. r²SCAN relaxed the best in a periodic bicrystal, whose boundaries are about 14 Å apart, and this is the lowest that ended soundly, or the simplest that ties with it. It was then set between two perfect crystals at r²SCAN's lattice, which were held at the offset of that bicrystal's grains, and r²SCAN relaxed the 21 Å between them again, in a slab with about 7 Å or more of each. At 1.76 guests per nm², a learned potential proposed the guest's sites, r²SCAN relaxed 2 of them, and the lowest sound one was taken. Each denser cell starts from that site in a smaller repeat, with no new search, so it needn't be the lowest form at its coverage, and whether it would form wasn't calculated. Every cell was relaxed as a bicrystal with guests at one of its two boundaries, whose grains could part and slide, and then between perfect crystals as the clean one was. The guests are an ordered array, and not a random one. The dilute guest had no moment over 0.1 μB, so no cell has spin.", "tests": "On 15 ordered grain boundaries in 11 conductors, 25 Å of each crystal in the slab changed the resistance by at most 0.5%. Relaxing a region about 10 Å thicker around each of those boundaries changed its resistance by at most 2%. As a second code, SIESTA with TBtrans repeated 200 of our smaller ordered boundaries in PBEsol, on the same structures and by the same formula. Of those, 95 had a guest, and 183 were drawn at random. It gave no result on 2 more. Our DFT code's whole resistance differed from SIESTA's by a median 1.3%, and by at most 20%. In seven null tests, in which the guest was the host's own atom in a shaken supercell, the resistance came within 1.5% of the clean boundary's, and our margin for a real change is twice that. Without the refined run, what the guests add in the main method moved by a median 0.2% of the clean boundary's resistance, and by at most 3%, in 51 cells of 19 cases. A null test at copper's coherent twin was then 3.6% off, so without that run the margin is 7% at a boundary that reflects under a tenth.", "lab_check": "We found no usable measurement of what a known amount of an impurity adds to a boundary's resistance. On elemental metals' clean boundaries this method missed its lab check, as in earlier studies, since real polycrystals resisted up to several times as much.", "the_dilute_site": {"about": "In r²SCAN, PBEsol and RPBE, on r²SCAN's structures, scaled to each method's lattice, at a fixed length and at 0 K. A negative energy favours the boundary over the guest's lowest such site in the bulk. In 20 tests, twice the area moved such an energy by about 0.04 eV on average (3 to 6% of the mean size), and by 0.2 eV at most. The lab check above isn't of these energies.", "sort": "in place of Ni", "distance_from_the_boundary's_plane_A": 1.08, "segregation_energy_eV": {"r²SCAN": -1.3, "PBEsol": -1.22, "RPBE": -1.17}}, "by_coverage": [{"guests_per_nm2": 1.76, "guests'_spacing_along_their_rows_and_between_those_A": [8.1, 7.0], "doubts": ["Some of these results are doubtful; see the notes after them."], "results": {"r²SCAN": {"specific_resistance_fOhm_m2": 0.846, "conductance_per_fOhm_m2": 0.5644, "perfect_crystal's_ballistic_conductance_per_fOhm_m2": 1.08, "percent_of_channels_reflected": 47.7, "program's_estimate_of_the_k_sum's_error_in_the_conductance_percent": 0.7}, "PBEsol": {"specific_resistance_fOhm_m2": 0.823, "conductance_per_fOhm_m2": 0.5728, "perfect_crystal's_ballistic_conductance_per_fOhm_m2": 1.08, "percent_of_channels_reflected": 47.2, "program's_estimate_of_the_k_sum's_error_in_the_conductance_percent": 0.7}, "LAK": {"specific_resistance_fOhm_m2": 0.859, "conductance_per_fOhm_m2": 0.56, "perfect_crystal's_ballistic_conductance_per_fOhm_m2": 1.08, "percent_of_channels_reflected": 48.1, "program's_estimate_of_the_k_sum's_error_in_the_conductance_percent": 0.6}}, "clean_boundary's_specific_resistance_fOhm_m2": {"r²SCAN": 0.7, "PBEsol": 0.679, "LAK": 0.718}, "added_resistance_fOhm_m2": {"r²SCAN": 0.146, "PBEsol": 0.144, "LAK": 0.142}, "added_as_percent_of_the_clean": {"r²SCAN": 21, "PBEsol": 21, "LAK": 20}, "agreement": "All 3 methods with a value have it raise the resistance, by 20% to 21%.", "in_r²SCAN": {"guest's_neighbours_within_1.25_times_its_shortest_bonds_A": {"Ni": [2.2, 2.62, 2.62, 2.62], "Al": [2.53, 2.57, 2.57, 2.57, 2.74, 2.74, 2.74]}, "widening_over_the_clean_boundary_A": 0.05, "grains'_slide_from_the_start_A": 0.0, "largest_change_in_a_distance_under_3.5_A_from_the_start_A": 0.03, "guest's_Bader_charge_e": -1.32}, "notes_on_the_results": {"doubts": ["In r²SCAN and PBEsol and LAK this cell or the clean one lacks the second, refined self-consistent run, so their difference is less sure."]}}, {"guests_per_nm2": 3.52, "guests'_spacing_along_their_rows_and_between_those_A": [4.0, 7.0], "doubts": ["Some of these results are doubtful; see the notes after them."], "results": {"r²SCAN": {"specific_resistance_fOhm_m2": 1.08, "conductance_per_fOhm_m2": 0.4991, "perfect_crystal's_ballistic_conductance_per_fOhm_m2": 1.08, "percent_of_channels_reflected": 53.9, "program's_estimate_of_the_k_sum's_error_in_the_conductance_percent": 0.8}, "PBEsol": {"specific_resistance_fOhm_m2": 1.04, "conductance_per_fOhm_m2": 0.5088, "perfect_crystal's_ballistic_conductance_per_fOhm_m2": 1.09, "percent_of_channels_reflected": 53.1, "program's_estimate_of_the_k_sum's_error_in_the_conductance_percent": 0.8}, "LAK": {"specific_resistance_fOhm_m2": 1.11, "conductance_per_fOhm_m2": 0.492, "perfect_crystal's_ballistic_conductance_per_fOhm_m2": 1.08, "percent_of_channels_reflected": 54.4, "program's_estimate_of_the_k_sum's_error_in_the_conductance_percent": 0.8}}, "clean_boundary's_specific_resistance_fOhm_m2": {"r²SCAN": 0.7, "PBEsol": 0.679, "LAK": 0.718}, "added_resistance_fOhm_m2": {"r²SCAN": 0.38, "PBEsol": 0.365, "LAK": 0.388}, "added_as_percent_of_the_clean": {"r²SCAN": 54, "PBEsol": 54, "LAK": 54}, "agreement": "All 3 methods with a value have it raise the resistance, by 54%.", "in_r²SCAN": {"guest's_neighbours_within_1.25_times_its_shortest_bonds_A": {"Ni": [2.2, 2.52, 2.52, 2.9], "Al": [2.55, 2.57, 2.62, 2.62, 2.73, 2.73, 2.73]}, "widening_over_the_clean_boundary_A": 0.15, "grains'_slide_from_the_start_A": 0.09, "largest_change_in_a_distance_under_3.5_A_from_the_start_A": 0.28, "guest's_Bader_charge_e": -1.24}, "notes_on_the_results": {"doubts": ["In r²SCAN and PBEsol and LAK this cell or the clean one lacks the second, refined self-consistent run, so their difference is less sure."]}}, {"guests_per_nm2": 7.04, "guests'_spacing_along_their_rows_and_between_those_A": [4.0, 3.5], "doubts": ["Some of these results are doubtful; see the notes after them."], "results": {"r²SCAN": {"specific_resistance_fOhm_m2": 1.73, "conductance_per_fOhm_m2": 0.3768, "perfect_crystal's_ballistic_conductance_per_fOhm_m2": 1.08, "percent_of_channels_reflected": 65.1, "program's_estimate_of_the_k_sum's_error_in_the_conductance_percent": 0.7}, "PBEsol": {"specific_resistance_fOhm_m2": 1.59, "conductance_per_fOhm_m2": 0.3978, "perfect_crystal's_ballistic_conductance_per_fOhm_m2": 1.08, "percent_of_channels_reflected": 63.3, "program's_estimate_of_the_k_sum's_error_in_the_conductance_percent": 0.8}, "LAK": {"specific_resistance_fOhm_m2": 1.83, "conductance_per_fOhm_m2": 0.3618, "perfect_crystal's_ballistic_conductance_per_fOhm_m2": 1.08, "percent_of_channels_reflected": 66.4, "program's_estimate_of_the_k_sum's_error_in_the_conductance_percent": 0.8}}, "clean_boundary's_specific_resistance_fOhm_m2": {"r²SCAN": 0.7, "PBEsol": 0.679, "LAK": 0.718}, "added_resistance_fOhm_m2": {"r²SCAN": 1.03, "PBEsol": 0.912, "LAK": 1.12}, "added_as_percent_of_the_clean": {"r²SCAN": 147, "PBEsol": 134, "LAK": 156}, "agreement": "All 3 methods with a value have it raise the resistance, by 134% to 156%.", "in_r²SCAN": {"guest's_neighbours_within_1.25_times_its_shortest_bonds_A": {"Ni": [2.3, 2.49, 2.49, 2.49], "Al": [2.68, 2.68, 2.68, 2.76, 2.76, 2.76, 2.78]}, "widening_over_the_clean_boundary_A": 0.57, "grains'_slide_from_the_start_A": 0.01, "largest_change_in_a_distance_under_3.5_A_from_the_start_A": 0.6, "guest's_Bader_charge_e": -0.7}, "notes_on_the_results": {"doubts": ["In r²SCAN and PBEsol and LAK this cell or the clean one lacks the second, refined self-consistent run, so their difference is less sure."]}}], "the_boundary": {"about": "In r²SCAN, for the clean boundary in the periodic bicrystal. A bond joins unlike atoms within 3.1 Å. An atom is disturbed if its neighbours lie, as a root mean square, over a tenth of the shortest bond from their places in either grain.", "lattice_constants_A": [2.864, 2.864, 2.864], "energy_J_m2": 0.834, "excess_volume_A3_per_A2": 0.34, "repeat's_area_A2": 14.2, "the_boundary's_plane_is": "a mirror", "disturbed_atoms_per_nm2": 35.2, "net_bonds_missing_per_nm2": 14.1, "shortest_distances_A": {"bicrystal": {"Al–Al": 2.83, "Al–Ni": 2.34, "Ni–Ni": 2.36}, "bulk": {"Al–Al": 2.86, "Al–Ni": 2.48, "Ni–Ni": 2.86}}}, "structure_at_7.04_guests_per_nm2": {"guest's_place_among_the_atoms_between_counted_from_0": 11, "repeat_in_the_plane_A": [[4.05, 0.0, 0.0], [2.025, 3.5074, 0.0]], "lower_crystal": {"fills_the_heights_below_A": 3.025, "vectors_A": [[-2.025, 3.5074, 0.0], [-4.05, 0.0, 0.0], [-2.025, 1.1691, 1.6534]], "atoms_A": [["Ni", 3.04, 1.758, 4.265], ["Al", 3.04, 1.758, 6.745]]}, "atoms_between_A": [["Al", 5.065, 2.927, 3.436], ["Ni", 3.041, 1.758, 4.241], ["Al", 1.016, 0.589, 5.101], ["Ni", 5.066, 2.927, 5.909], ["Al", 3.041, 1.758, 6.704], ["Ni", 1.016, 0.589, 7.626], ["Al", 5.066, 2.927, 8.402], ["Ni", 3.042, 1.758, 9.142], ["Al", 1.017, 0.589, 10.052], ["Al", 3.043, 1.758, 11.516], ["Ni", 5.068, 2.927, 11.96], ["Si", 1.018, 0.589, 12.828], ["Al", 5.068, 2.927, 14.298], ["Ni", 1.018, 0.589, 15.124], ["Al", 3.043, 1.758, 15.941], ["Ni", 5.068, 2.927, 16.701], ["Al", 1.018, 0.589, 17.599], ["Ni", 3.043, 1.758, 18.417], ["Al", 5.068, 2.927, 19.223], ["Ni", 1.018, 0.589, 20.073], ["Al", 3.043, 1.758, 20.888], ["Ni", 5.068, 2.927, 21.713], ["Al", 1.018, 0.589, 22.54], ["Ni", 3.043, 1.758, 23.365], ["Al", 5.068, 2.927, 24.191]], "upper_crystal": {"fills_the_heights_above_A": 24.602, "vectors_A": [[2.025, -3.5074, 0.0], [4.05, 0.0, 0.0], [2.025, -1.1691, 1.6534]], "atoms_A": [["Ni", 3.043, 1.758, 18.402], ["Al", 3.043, 1.758, 20.882]]}}, "run_times": ["r²SCAN relaxation between two leads, in our DFT code, 2 runs (41 atoms): 14 to 96 s each on 16 vCPUs (AMD EPYC, Intel Xeon 6975P-C).", "r²SCAN relaxation of a bicrystal and its third vector, in our DFT code (128 atoms): 11 s on one H100.", "r²SCAN relaxation of a bicrystal and its third vector, in our DFT code (128 atoms): 12 s on 32 vCPUs (AMD EPYC).", "r²SCAN relaxation between two leads, in our DFT code, 2 runs (82 to 164 atoms): 70 to 337 s each on 32 vCPUs (AMD EPYC 9755, Intel Xeon).", "r²SCAN transmission in our DFT code, 2 runs (122 to 244 atoms): 1,357 to 5,585 s each on 32 vCPUs (Intel Xeon).", "PBEsol transmission in our DFT code, 2 runs (122 to 244 atoms): 577 to 3,066 s each on 32 vCPUs (AMD EPYC, Intel Xeon).", "LAK transmission in our DFT code, 2 runs (122 to 244 atoms): 4,279 to 5,076 s each on 32 vCPUs (AMD EPYC, Intel Xeon).", "r²SCAN transmission in our DFT code, 2 runs (61 atoms): 159 to 782 s each on 16 vCPUs (Intel Xeon 6975P-C).", "PBEsol transmission in our DFT code, 2 runs (61 atoms): 201 to 533 s each on 16 vCPUs (AMD EPYC, Intel Xeon).", "LAK transmission in our DFT code, 2 runs (61 atoms): 148 to 646 s each on 16 vCPUs (AMD EPYC).", "r²SCAN relaxation of a bicrystal and its third vector, in our DFT code, 4 runs (32 to 64 atoms): 16 to 126 s each on 16 vCPUs (AMD EPYC 9755, Intel Xeon, Intel Xeon 6975P-C)."]}